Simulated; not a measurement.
{"material": "amorphous Sn₀.₆Al₀.₄O₁.₈ on 4H-SiC", "family": "amorphous insulators on GaN and silicon carbide", "design": {"channel": "4H-SiC", "host": "Sn", "guest": "Al", "share": 0.4, "nitrogen": 0}, "what": "one periodic stack of amorphous Sn₀.₆Al₀.₄O₁.₈ and 4H-SiC(0001), with two interfaces", "formula": "Al16Sn24C120H24O84Si120", "method": "Quenched from the melt with the learned potential PET-MAD, and partly relaxed in r²SCAN with the channel's inner planes held. The barriers use this stack's line-up, HSE06 edges for the channel, and dielectric-dependent PBE0 edges for the vibrating glass. The channel is two mirrored halves, whose backs are capped with hydrogen and face each other across a gap.", "check_against_measurements": {"summary": "Barriers for holes were compared with 18 photoemission values from three groups, mostly of simple oxides on GaN. A change of insulator within one group's values was 0.63 eV off, against 1.03 eV for predicting no change, but among the metal oxides alone it was hardly better than predicting no change. Barriers for electrons failed the same check (1.6 eV off, no better than no change), and oxynitrides, the interface's own dipole and the other properties are unchecked.", "properties": {"barrier for holes": {"bar": "missed, with an error in a change of 0.63 eV, where 0.5 was allowed and predicting no change gives 1.03", "least_change_taken_as_resolved": "0.65 eV"}}, "failed": {"barrier for electrons": "an error in a change of 1.63 eV, against a bar of 0.50 and 1.60 for predicting no change"}}, "known_limit": "Against 12 measured cases on GaN and SiC, ten of this method's conduction edges were within about 0.8 eV, as often high as low. MgO's was about 3 eV too low, and that of an oxide of Al and Ti 1.5 eV too high. So a change in the barrier for electrons between insulators was no better than predicting none.", "caveats": ["By our own rule, a cell is partly crystallised if its cations' strongest Bragg peak is over half a perfect crystal's. Glassy ones have 0.15 to 0.4 of it, and some lie between.", "The hybrid's gaps of these glasses can miss those of real films by about 2 eV either way. Silica's is 9.9 eV against a measured 8.9 (Afanas'ev and Stesmans, 2000), and MgO's barriers on GaN are 2.3 eV for holes and 0.1 for electrons, against a measured 1.2 and 2.8 (Supardan and colleagues, 2019)."], "quench_ps": 13.8, "partly_crystallised": false, "strongest_bragg_peak_of_the_cations": 0.237, "barriers_ev": {"electrons": -1.789, "holes": 2.612}, "r2scan_gap_at_one_k_point_ev": 0.48, "largest_force_left_ev_angstrom": 0.163, "structure_from_learned_potential": {"lattice_angstrom": [[9.228, 5.328, 0.0], [-9.228, 5.328, 0.0], [0.0, 0.0, 46.616]], "sites_fractional": [["Si", 0.9967, 0.5056, 0.5891], ["Si", 0.1662, 0.8391, 0.5887], ["Si", 0.9968, 0.0021, 0.5878], ["Si", 0.1663, 0.3363, 0.5893], ["Si", 0.3305, 0.6703, 0.5887], ["Si", 0.3315, 0.1712, 0.5864], ["Si", 0.4975, 0.5034, 0.587], ["Si", 0.6645, 0.8338, 0.5891], ["Si", 0.4979, 0.0055, 0.5883], ["Si", 0.6641, 0.3339, 0.5874], ["Si", 0.8287, 0.666, 0.5887], ["Si", 0.8294, 0.1669, 0.5915], ["C", 0.1644, 0.6704, 0.5749], ["C", 0.3315, 0.0042, 0.5738], ["C", 0.1638, 0.1687, 0.5741], ["C", 0.3312, 0.5028, 0.5744], ["C", 0.4993, 0.8367, 0.5753], ["C", 0.4985, 0.3367, 0.5738], ["C", 0.6648, 0.6682, 0.5745], ["C", 0.8299, 0.0022, 0.5754], ["C", 0.6675, 0.1688, 0.5748], ["C", 0.8303, 0.5021, 0.5741], ["C", 0.9958, 0.8334, 0.5752], ["C", 0.9974, 0.335, 0.5768], ["Si", 0.1662, 0.6673, 0.5345], ["Si", 0.333, 0.0005, 0.5339], ["Si", 0.166, 0.167, 0.5339], ["Si", 0.3326, 0.5004, 0.5341], ["Si", 0.5, 0.834, 0.5346], ["Si", 0.4998, 0.3339, 0.5336], ["Si", 0.6665, 0.667, 0.534], ["Si", 0.8322, 0.0008, 0.5347], ["Si", 0.6675, 0.1668, 0.5344], ["Si", 0.833, 0.5006, 0.5341], ["Si", 0.9991, 0.8329, 0.5344], ["Si", 0.9991, 0.3332, 0.5352], ["C", 0.1667, 0.5, 0.5205], ["C", 0.3333, 0.8333, 0.5205], ["C", 0.1667, 1.0, 0.5205], ["C", 0.3333, 0.3333, 0.5205], ["C", 0.5, 0.6667, 0.5205], ["C", 0.5, 0.1667, 0.5205], ["C", 0.6667, 0.5, 0.5205], ["C", 0.8333, 0.8333, 0.5205], ["C", 0.6667, 1.0, 0.5205], ["C", 0.8333, 0.3333, 0.5205], ["C", 0.0, 0.6667, 0.5205], ["C", 0.0, 0.1667, 0.5205], ["Si", 0.1667, 0.5, 0.4798], ["Si", 0.3333, 0.8333, 0.4798], ["Si", 0.1667, 1.0, 0.4798], ["Si", 0.3333, 0.3333, 0.4798], ["Si", 0.5, 0.6667, 0.4798], ["Si", 0.5, 0.1667, 0.4798], ["Si", 0.6667, 0.5, 0.4798], ["Si", 0.8333, 0.8333, 0.4798], ["Si", 0.6667, 1.0, 0.4798], ["Si", 0.8333, 0.3333, 0.4798], ["Si", 0.0, 0.6667, 0.4798], ["Si", 0.0, 0.1667, 0.4798], ["C", 0.1667, 0.6667, 0.4663], ["C", 0.3333, 0.0, 0.4663], ["C", 0.1667, 0.1667, 0.4663], ["C", 0.3333, 0.5, 0.4663], ["C", 0.5, 0.8333, 0.4663], ["C", 0.5, 0.3333, 0.4663], ["C", 0.6667, 0.6667, 0.4663], ["C", 0.8333, 0.0, 0.4663], ["C", 0.6667, 0.1667, 0.4663], ["C", 0.8333, 0.5, 0.4663], ["C", 0.0, 0.8333, 0.4663], ["C", 0.0, 0.3333, 0.4663], ["Si", 0.1667, 0.6667, 0.4258], ["Si", 0.3333, 0.0, 0.4258], ["Si", 0.1667, 0.1667, 0.4258], ["Si", 0.3333, 0.5, 0.4258], ["Si", 0.5, 0.8333, 0.4258], ["Si", 0.5, 0.3333, 0.4258], ["Si", 0.6667, 0.6667, 0.4258], ["Si", 0.8333, 0.0, 0.4258], ["Si", 0.6667, 0.1667, 0.4258], ["Si", 0.8333, 0.5, 0.4258], ["Si", 0.0, 0.8333, 0.4258], ["Si", 0.0, 0.3333, 0.4258], ["C", 1.0, 0.5, 0.4124], ["C", 0.1667, 0.8333, 0.4124], ["C", 0.0, 0.0, 0.4124], ["C", 0.1667, 0.3333, 0.4124], ["C", 0.3333, 0.6667, 0.4124], ["C", 0.3333, 0.1667, 0.4124], ["C", 0.5, 0.5, 0.4124], ["C", 0.6667, 0.8333, 0.4124], ["C", 0.5, 1.0, 0.4124], ["C", 0.6667, 0.3333, 0.4124], ["C", 0.8333, 0.6667, 0.4124], ["C", 0.8333, 0.1667, 0.4124], ["Si", 1.0, 0.5, 0.3718], ["Si", 0.1667, 0.8333, 0.3718], ["Si", 0.0, 0.0, 0.3718], ["Si", 0.1667, 0.3333, 0.3718], ["Si", 0.3333, 0.6667, 0.3718], ["Si", 0.3333, 0.1667, 0.3718], ["Si", 0.5, 0.5, 0.3718], ["Si", 0.6667, 0.8333, 0.3718], ["Si", 0.5, 1.0, 0.3718], ["Si", 0.6667, 0.3333, 0.3718], ["Si", 0.8333, 0.6667, 0.3718], ["Si", 0.8333, 0.1667, 0.3718], ["C", 0.1667, 0.6667, 0.3583], ["C", 0.3333, 0.0, 0.3583], ["C", 0.1667, 0.1667, 0.3583], ["C", 0.3333, 0.5, 0.3583], ["C", 0.5, 0.8333, 0.3583], ["C", 0.5, 0.3333, 0.3583], ["C", 0.6667, 0.6667, 0.3583], ["C", 0.8333, 0.0, 0.3583], ["C", 0.6667, 0.1667, 0.3583], ["C", 0.8333, 0.5, 0.3583], ["C", 0.0, 0.8333, 0.3583], ["C", 0.0, 0.3333, 0.3583], ["H", 0.1667, 0.6667, 0.3353], ["H", 0.3333, 0.0, 0.3353], ["H", 0.1667, 0.1667, 0.3353], ["H", 0.3333, 0.5, 0.3353], ["H", 0.5, 0.8333, 0.3353], ["H", 0.5, 0.3333, 0.3353], ["H", 0.6667, 0.6667, 0.3353], ["H", 0.8333, 0.0, 0.3353], ["H", 0.6667, 0.1667, 0.3353], ["H", 0.8333, 0.5, 0.3353], ["H", 0.0, 0.8333, 0.3353], ["H", 0.0, 0.3333, 0.3353], ["Si", 0.0045, 0.5032, 0.9999], ["Si", 0.1636, 0.8328, 0.0011], ["Si", 0.0037, 0.0004, 0.9985], ["Si", 0.1724, 0.3354, 0.0002], ["Si", 0.3326, 0.6725, 0.9981], ["Si", 0.3339, 0.1648, 0.0025], ["Si", 0.4985, 0.4982, 0.9985], ["Si", 0.668, 0.8329, 0.9987], ["Si", 0.5039, 0.0029, 0.9989], ["Si", 0.6709, 0.3367, 0.9972], ["Si", 0.8331, 0.6644, 0.9982], ["Si", 0.8399, 0.1712, 0.9992], ["C", 0.1671, 0.6687, 0.0138], ["C", 0.334, 0.9981, 0.0138], ["C", 0.1671, 0.1673, 0.0142], ["C", 0.3356, 0.5047, 0.0127], ["C", 0.5019, 0.835, 0.0126], ["C", 0.5028, 0.3341, 0.013], ["C", 0.6661, 0.6648, 0.0123], ["C", 0.836, 0.0006, 0.0122], ["C", 0.6704, 0.1702, 0.0124], ["C", 0.8361, 0.5004, 0.0127], ["C", 0.9976, 0.8329, 0.0134], ["C", 0.0063, 0.3376, 0.0134], ["Si", 0.1666, 0.6668, 0.054], ["Si", 0.3336, 0.9994, 0.0541], ["Si", 0.166, 0.1667, 0.0542], ["Si", 0.334, 0.5013, 0.0534], ["Si", 0.5004, 0.8336, 0.0533], ["Si", 0.5013, 0.334, 0.0536], ["Si", 0.6664, 0.6662, 0.0532], ["Si", 0.8337, 0.9999, 0.0531], ["Si", 0.6673, 0.1676, 0.0531], ["Si", 0.8336, 0.4999, 0.0533], ["Si", 0.9989, 0.8331, 0.0537], ["Si", 0.0012, 0.3342, 0.0538], ["C", 0.1667, 0.5, 0.0674], ["C", 0.3333, 0.8333, 0.0674], ["C", 0.1667, 1.0, 0.0674], ["C", 0.3333, 0.3333, 0.0674], ["C", 0.5, 0.6667, 0.0674], ["C", 0.5, 0.1667, 0.0674], ["C", 0.6667, 0.5, 0.0674], ["C", 0.8333, 0.8333, 0.0674], ["C", 0.6667, 1.0, 0.0674], ["C", 0.8333, 0.3333, 0.0674], ["C", 0.0, 0.6667, 0.0674], ["C", 0.0, 0.1667, 0.0674], ["Si", 0.1667, 0.5, 0.108], ["Si", 0.3333, 0.8333, 0.108], ["Si", 0.1667, 1.0, 0.108], ["Si", 0.3333, 0.3333, 0.108], ["Si", 0.5, 0.6667, 0.108], ["Si", 0.5, 0.1667, 0.108], ["Si", 0.6667, 0.5, 0.108], ["Si", 0.8333, 0.8333, 0.108], ["Si", 0.6667, 1.0, 0.108], ["Si", 0.8333, 0.3333, 0.108], ["Si", 0.0, 0.6667, 0.108], ["Si", 0.0, 0.1667, 0.108], ["C", 0.1667, 0.6667, 0.1216], ["C", 0.3333, 0.0, 0.1216], ["C", 0.1667, 0.1667, 0.1216], ["C", 0.3333, 0.5, 0.1216], ["C", 0.5, 0.8333, 0.1216], ["C", 0.5, 0.3333, 0.1216], ["C", 0.6667, 0.6667, 0.1216], ["C", 0.8333, 0.0, 0.1216], ["C", 0.6667, 0.1667, 0.1216], ["C", 0.8333, 0.5, 0.1216], ["C", 0.0, 0.8333, 0.1216], ["C", 0.0, 0.3333, 0.1216], ["Si", 0.1667, 0.6667, 0.162], ["Si", 0.3333, 0.0, 0.162], ["Si", 0.1667, 0.1667, 0.162], ["Si", 0.3333, 0.5, 0.162], ["Si", 0.5, 0.8333, 0.162], ["Si", 0.5, 0.3333, 0.162], ["Si", 0.6667, 0.6667, 0.162], ["Si", 0.8333, 0.0, 0.162], ["Si", 0.6667, 0.1667, 0.162], ["Si", 0.8333, 0.5, 0.162], ["Si", 0.0, 0.8333, 0.162], ["Si", 0.0, 0.3333, 0.162], ["C", 1.0, 0.5, 0.1754], ["C", 0.1667, 0.8333, 0.1754], ["C", 0.0, 0.0, 0.1754], ["C", 0.1667, 0.3333, 0.1754], ["C", 0.3333, 0.6667, 0.1754], ["C", 0.3333, 0.1667, 0.1754], ["C", 0.5, 0.5, 0.1754], ["C", 0.6667, 0.8333, 0.1754], ["C", 0.5, 1.0, 0.1754], ["C", 0.6667, 0.3333, 0.1754], ["C", 0.8333, 0.6667, 0.1754], ["C", 0.8333, 0.1667, 0.1754], ["Si", 1.0, 0.5, 0.216], ["Si", 0.1667, 0.8333, 0.216], ["Si", 0.0, 0.0, 0.216], ["Si", 0.1667, 0.3333, 0.216], ["Si", 0.3333, 0.6667, 0.216], ["Si", 0.3333, 0.1667, 0.216], ["Si", 0.5, 0.5, 0.216], ["Si", 0.6667, 0.8333, 0.216], ["Si", 0.5, 1.0, 0.216], ["Si", 0.6667, 0.3333, 0.216], ["Si", 0.8333, 0.6667, 0.216], ["Si", 0.8333, 0.1667, 0.216], ["C", 0.1667, 0.6667, 0.2296], ["C", 0.3333, 0.0, 0.2296], ["C", 0.1667, 0.1667, 0.2296], ["C", 0.3333, 0.5, 0.2296], ["C", 0.5, 0.8333, 0.2296], ["C", 0.5, 0.3333, 0.2296], ["C", 0.6667, 0.6667, 0.2296], ["C", 0.8333, 0.0, 0.2296], ["C", 0.6667, 0.1667, 0.2296], ["C", 0.8333, 0.5, 0.2296], ["C", 0.0, 0.8333, 0.2296], ["C", 0.0, 0.3333, 0.2296], ["H", 0.1667, 0.6667, 0.2525], ["H", 0.3333, 0.0, 0.2525], ["H", 0.1667, 0.1667, 0.2525], ["H", 0.3333, 0.5, 0.2525], ["H", 0.5, 0.8333, 0.2525], ["H", 0.5, 0.3333, 0.2525], ["H", 0.6667, 0.6667, 0.2525], ["H", 0.8333, 0.0, 0.2525], ["H", 0.6667, 0.1667, 0.2525], ["H", 0.8333, 0.5, 0.2525], ["H", 0.0, 0.8333, 0.2525], ["H", 0.0, 0.3333, 0.2525], ["Sn", 0.3343, 0.0221, 0.6468], ["O", 0.8551, 0.3684, 0.6757], ["O", 0.8139, 0.2891, 0.7758], ["O", 0.4824, 0.696, 0.6723], ["Sn", 0.7577, 0.3784, 0.8108], ["O", 0.0235, 0.775, 0.8486], ["O", 0.6198, 0.8345, 0.8003], ["O", 0.8652, 0.1905, 0.9654], ["O", 0.2189, 0.6922, 0.8677], ["O", 0.3019, 0.0302, 0.849], ["O", 0.4424, 0.5397, 0.8831], ["Al", 0.3236, 0.7081, 0.6584], ["O", 0.5456, 0.0153, 0.7739], ["O", 0.63, 0.7543, 0.7281], ["Sn", 0.6476, 0.7428, 0.9266], ["O", 0.652, 0.5674, 0.9165], ["Al", 0.4791, 0.3893, 0.7763], ["O", 0.3371, 0.189, 0.6224], ["Sn", 0.6381, 0.6655, 0.6518], ["O", 0.5036, 0.0154, 0.9647], ["O", 0.6565, 0.0524, 0.6985], ["O", 0.0258, 0.2071, 0.8064], ["O", 0.415, 0.8487, 0.8213], ["Al", 0.4766, 0.72, 0.7097], ["O", 0.9568, 0.8464, 0.7366], ["Al", 0.3411, 0.1224, 0.8854], ["O", 0.4698, 0.5431, 0.7855], ["O", 0.8635, 0.0364, 0.7592], ["O", 0.1992, 0.8641, 0.7904], ["O", 0.4981, 0.7825, 0.9118], ["Sn", 0.9919, 0.9664, 0.6619], ["O", 0.1824, 0.0197, 0.6738], ["Al", 0.4448, 0.6956, 0.8036], ["O", 0.4756, 0.1571, 0.6785], ["Sn", 0.5071, 0.9645, 0.9245], ["Sn", 0.8244, 0.911, 0.721], ["O", 0.1867, 0.3335, 0.964], ["O", 0.3668, 0.883, 0.67], ["O", 0.1742, 0.5165, 0.9149], ["Sn", 0.8034, 0.168, 0.6695], ["O", 0.8107, 0.6534, 0.6248], ["O", 0.4909, 0.4991, 0.6231], ["O", 0.3573, 0.2664, 0.8046], ["Al", 0.3568, 0.5213, 0.7548], ["O", 0.3496, 0.6833, 0.7714], ["O", 0.1861, 0.336, 0.6238], ["Sn", 0.6187, 0.2012, 0.7512], ["O", 0.1947, 0.387, 0.7719], ["O", 0.7849, 0.7035, 0.8649], ["O", 0.3622, 0.3598, 0.6763], ["Sn", 0.8115, 0.4773, 0.6471], ["O", 0.9054, 0.599, 0.7993], ["Al", 0.3403, 0.317, 0.9477], ["O", 0.3193, 0.6853, 0.9637], ["O", 0.8829, 0.8304, 0.8012], ["Sn", 0.7948, 0.5037, 0.9322], ["O", 0.8276, 0.6557, 0.9636], ["Sn", 0.5998, 0.4994, 0.8724], ["Sn", 0.3401, 0.8601, 0.7582], ["Al", 0.5878, 0.0007, 0.8109], ["O", 0.5094, 0.1068, 0.8936], ["O", 0.9846, 0.5179, 0.6234], ["O", 0.7781, 0.0745, 0.8165], ["O", 0.4352, 0.287, 0.8624], ["Sn", 0.1686, 0.6845, 0.9355], ["O", 0.9229, 0.0792, 0.6878], ["Sn", 0.2257, 0.8237, 0.8371], ["O", 0.6813, 0.4991, 0.8306], ["O", 0.1224, 0.7028, 0.743], ["O", 0.0338, 0.192, 0.9146], ["O", 0.6595, 0.3336, 0.6221], ["Al", 0.9576, 0.7972, 0.8864], ["O", 0.6662, 0.3438, 0.7208], ["Al", 0.8037, 0.9439, 0.7954], ["O", 0.6764, 0.3496, 0.9623], ["Sn", 0.7366, 0.2361, 0.8867], ["O", 0.1247, 0.3375, 0.8528], ["O", 0.1246, 0.9681, 0.8957], ["O", 0.16, 0.5965, 0.6761], ["O", 0.3358, 0.5628, 0.8294], ["O", 0.3229, 0.1624, 0.9674], ["O", 0.8111, 0.8045, 0.6784], ["Al", 0.4269, 0.1906, 0.831], ["O", 0.4779, 0.4764, 0.9635], ["Al", 0.8677, 0.0563, 0.9033], ["O", 0.1502, 0.828, 0.9656], ["O", 0.7192, 0.0754, 0.9164], ["Al", 0.3358, 0.3427, 0.6402], ["O", 0.8408, 0.1278, 0.8705], ["O", 0.6669, 0.8333, 0.964], ["O", 0.4294, 0.3919, 0.74], ["Sn", 0.2345, 0.3591, 0.815], ["O", 0.9955, 0.0127, 0.6223], ["Sn", 0.1708, 0.9971, 0.9383], ["O", 0.6689, 0.8214, 0.624], ["O", 0.9805, 0.6792, 0.914], ["Al", 0.9257, 0.2177, 0.8383], ["Al", 0.4667, 0.0031, 0.6993], ["O", 0.6119, 0.345, 0.7788], ["O", 0.3181, 0.5574, 0.7206], ["Sn", 0.5012, 0.3393, 0.7002], ["Sn", 0.9793, 0.2567, 0.7653], ["O", 0.8619, 0.3454, 0.8427], ["O", 0.5774, 0.1689, 0.8228], ["O", 0.173, 0.8614, 0.6231], ["O", 0.492, 0.0221, 0.6223], ["O", 0.8764, 0.3707, 0.9173], ["Sn", 0.1247, 0.5513, 0.7159], ["O", 0.7063, 0.4072, 0.8899], ["O", 0.8238, 0.1584, 0.6269], ["O", 0.84, 0.879, 0.9072], ["O", 0.4155, 0.8372, 0.7199], ["O", 0.6637, 0.5061, 0.6718], ["Sn", 0.9982, 0.7662, 0.7711], ["Sn", 0.2612, 0.5354, 0.8734], ["O", 0.9948, 0.3484, 0.7273], ["O", 0.327, 0.6701, 0.6229], ["O", 0.291, 0.8894, 0.9205], ["O", 0.0182, 0.5089, 0.9636], ["Sn", 0.0177, 0.3315, 0.9387], ["Al", 0.8506, 0.6883, 0.8293], ["O", 0.4154, 0.0621, 0.7334], ["O", 0.0208, 0.0016, 0.9635], ["O", 0.3174, 0.2061, 0.9174]]}, "structure_after_r2scan": {"lattice_angstrom": [[9.228, 5.328, 0.0], [-9.228, 5.328, 0.0], [0.0, 0.0, 46.616]], "sites_fractional": [["Si", 0.9975, 0.5028, 0.589], ["Si", 0.1651, 0.8358, 0.5885], ["Si", 0.9969, 0.0005, 0.5875], ["Si", 0.1668, 0.3337, 0.5893], ["Si", 0.331, 0.6675, 0.5884], ["Si", 0.3309, 0.1672, 0.5865], ["Si", 0.4969, 0.4997, 0.5867], ["Si", 0.665, 0.831, 0.5894], ["Si", 0.4976, 0.002, 0.5883], ["Si", 0.6637, 0.3308, 0.5875], ["Si", 0.8289, 0.6633, 0.5883], ["Si", 0.829, 0.1641, 0.5916], ["C", 0.1645, 0.668, 0.575], ["C", 0.331, 0.001, 0.5741], ["C", 0.1641, 0.1665, 0.5742], ["C", 0.3311, 0.5005, 0.5744], ["C", 0.4998, 0.8344, 0.5755], ["C", 0.498, 0.3334, 0.5741], ["C", 0.6646, 0.6655, 0.5748], ["C", 0.8296, 0.9999, 0.5756], ["C", 0.6667, 0.166, 0.5751], ["C", 0.8304, 0.4993, 0.5744], ["C", 0.9955, 0.8315, 0.5754], ["C", 0.9975, 0.3325, 0.5773], ["Si", 0.1662, 0.6669, 0.5344], ["Si", 0.3329, 1.0, 0.5338], ["Si", 0.1661, 0.1667, 0.5339], ["Si", 0.3326, 0.5, 0.534], ["Si", 0.5004, 0.8337, 0.5346], ["Si", 0.4997, 0.3332, 0.5336], ["Si", 0.6663, 0.6665, 0.534], ["Si", 0.832, 0.0004, 0.5346], ["Si", 0.6674, 0.1663, 0.5344], ["Si", 0.833, 0.5001, 0.534], ["Si", 0.999, 0.8325, 0.5343], ["Si", 0.9992, 0.3327, 0.5351], ["C", 0.1667, 0.5, 0.5205], ["C", 0.3333, 0.8333, 0.5205], ["C", 0.1667, 1.0, 0.5205], ["C", 0.3333, 0.3333, 0.5205], ["C", 0.5, 0.6667, 0.5205], ["C", 0.5, 0.1667, 0.5205], ["C", 0.6667, 0.5, 0.5205], ["C", 0.8333, 0.8333, 0.5205], ["C", 0.6667, 1.0, 0.5205], ["C", 0.8333, 0.3333, 0.5205], ["C", 0.0, 0.6667, 0.5205], ["C", 0.0, 0.1667, 0.5205], ["Si", 0.1667, 0.5, 0.4798], ["Si", 0.3333, 0.8333, 0.4798], ["Si", 0.1667, 1.0, 0.4798], ["Si", 0.3333, 0.3333, 0.4798], ["Si", 0.5, 0.6667, 0.4798], ["Si", 0.5, 0.1667, 0.4798], ["Si", 0.6667, 0.5, 0.4798], ["Si", 0.8333, 0.8333, 0.4798], ["Si", 0.6667, 1.0, 0.4798], ["Si", 0.8333, 0.3333, 0.4798], ["Si", 0.0, 0.6667, 0.4798], ["Si", 0.0, 0.1667, 0.4798], ["C", 0.1667, 0.6667, 0.4663], ["C", 0.3333, 0.0, 0.4663], ["C", 0.1667, 0.1667, 0.4663], ["C", 0.3333, 0.5, 0.4663], ["C", 0.5, 0.8333, 0.4663], ["C", 0.5, 0.3333, 0.4663], ["C", 0.6667, 0.6667, 0.4663], ["C", 0.8333, 0.0, 0.4663], ["C", 0.6667, 0.1667, 0.4663], ["C", 0.8333, 0.5, 0.4663], ["C", 0.0, 0.8333, 0.4663], ["C", 0.0, 0.3333, 0.4663], ["Si", 0.1667, 0.6667, 0.4258], ["Si", 0.3333, 0.0, 0.4258], ["Si", 0.1667, 0.1667, 0.4258], ["Si", 0.3333, 0.5, 0.4258], ["Si", 0.5, 0.8333, 0.4258], ["Si", 0.5, 0.3333, 0.4258], ["Si", 0.6667, 0.6667, 0.4258], ["Si", 0.8333, 0.0, 0.4258], ["Si", 0.6667, 0.1667, 0.4258], ["Si", 0.8333, 0.5, 0.4258], ["Si", 0.0, 0.8333, 0.4258], ["Si", 0.0, 0.3333, 0.4258], ["C", 1.0, 0.5, 0.4124], ["C", 0.1667, 0.8333, 0.4124], ["C", 0.0, 0.0, 0.4124], ["C", 0.1667, 0.3333, 0.4124], ["C", 0.3333, 0.6667, 0.4124], ["C", 0.3333, 0.1667, 0.4124], ["C", 0.5, 0.5, 0.4124], ["C", 0.6667, 0.8333, 0.4124], ["C", 0.5, 1.0, 0.4124], ["C", 0.6667, 0.3333, 0.4124], ["C", 0.8333, 0.6667, 0.4124], ["C", 0.8333, 0.1667, 0.4124], ["Si", 1.0, 0.5, 0.3718], ["Si", 0.1667, 0.8333, 0.3718], ["Si", 0.0, 0.0, 0.3718], ["Si", 0.1667, 0.3333, 0.3718], ["Si", 0.3333, 0.6667, 0.3718], ["Si", 0.3333, 0.1667, 0.3718], ["Si", 0.5, 0.5, 0.3718], ["Si", 0.6667, 0.8333, 0.3718], ["Si", 0.5, 1.0, 0.3718], ["Si", 0.6667, 0.3333, 0.3718], ["Si", 0.8333, 0.6667, 0.3718], ["Si", 0.8333, 0.1667, 0.3718], ["C", 0.1667, 0.6667, 0.3583], ["C", 0.3333, 0.0, 0.3583], ["C", 0.1667, 0.1667, 0.3583], ["C", 0.3333, 0.5, 0.3583], ["C", 0.5, 0.8333, 0.3583], ["C", 0.5, 0.3333, 0.3583], ["C", 0.6667, 0.6667, 0.3583], ["C", 0.8333, 0.0, 0.3583], ["C", 0.6667, 0.1667, 0.3583], ["C", 0.8333, 0.5, 0.3583], ["C", 0.0, 0.8333, 0.3583], ["C", 0.0, 0.3333, 0.3583], ["H", 0.1667, 0.6667, 0.3353], ["H", 0.3333, 0.0, 0.3353], ["H", 0.1667, 0.1667, 0.3353], ["H", 0.3333, 0.5, 0.3353], ["H", 0.5, 0.8333, 0.3353], ["H", 0.5, 0.3333, 0.3353], ["H", 0.6667, 0.6667, 0.3353], ["H", 0.8333, 0.0, 0.3353], ["H", 0.6667, 0.1667, 0.3353], ["H", 0.8333, 0.5, 0.3353], ["H", 0.0, 0.8333, 0.3353], ["H", 0.0, 0.3333, 0.3353], ["Si", 0.0043, 0.5008, 0.9994], ["Si", 0.1655, 0.8324, 0.9982], ["Si", 0.0005, 0.9977, 0.0007], ["Si", 0.1732, 0.3329, 0.0003], ["Si", 0.3351, 0.6703, 0.9992], ["Si", 0.3325, 0.1635, 0.0011], ["Si", 0.5009, 0.4986, 0.9994], ["Si", 0.6678, 0.8339, 0.0008], ["Si", 0.5037, 0.0004, 0.999], ["Si", 0.6714, 0.3342, 0.9975], ["Si", 0.8326, 0.6657, 0.9987], ["Si", 0.8402, 0.1681, 0.9996], ["C", 0.1676, 0.6675, 0.0127], ["C", 0.3339, 0.9977, 0.0125], ["C", 0.167, 0.1656, 0.0141], ["C", 0.3361, 0.5021, 0.0127], ["C", 0.5013, 0.8336, 0.0135], ["C", 0.5026, 0.3323, 0.0124], ["C", 0.6671, 0.6652, 0.0129], ["C", 0.8348, 0.9996, 0.0137], ["C", 0.6708, 0.1684, 0.0122], ["C", 0.8366, 0.5006, 0.0119], ["C", 0.9998, 0.8308, 0.013], ["C", 0.0066, 0.3361, 0.0129], ["Si", 0.1666, 0.667, 0.0536], ["Si", 0.3331, 0.9992, 0.0535], ["Si", 0.1663, 0.1664, 0.0543], ["Si", 0.3338, 0.5007, 0.0537], ["Si", 0.5, 0.8334, 0.0539], ["Si", 0.5008, 0.333, 0.0535], ["Si", 0.6666, 0.6661, 0.0537], ["Si", 0.8334, 0.9999, 0.054], ["Si", 0.6672, 0.1671, 0.0532], ["Si", 0.834, 0.5001, 0.0533], ["Si", 0.9998, 0.8323, 0.0537], ["Si", 0.0015, 0.3342, 0.0538], ["C", 0.1667, 0.5, 0.0674], ["C", 0.3333, 0.8333, 0.0674], ["C", 0.1667, 1.0, 0.0674], ["C", 0.3333, 0.3333, 0.0674], ["C", 0.5, 0.6667, 0.0674], ["C", 0.5, 0.1667, 0.0674], ["C", 0.6667, 0.5, 0.0674], ["C", 0.8333, 0.8333, 0.0674], ["C", 0.6667, 1.0, 0.0674], ["C", 0.8333, 0.3333, 0.0674], ["C", 0.0, 0.6667, 0.0674], ["C", 0.0, 0.1667, 0.0674], ["Si", 0.1667, 0.5, 0.108], ["Si", 0.3333, 0.8333, 0.108], ["Si", 0.1667, 1.0, 0.108], ["Si", 0.3333, 0.3333, 0.108], ["Si", 0.5, 0.6667, 0.108], ["Si", 0.5, 0.1667, 0.108], ["Si", 0.6667, 0.5, 0.108], ["Si", 0.8333, 0.8333, 0.108], ["Si", 0.6667, 1.0, 0.108], ["Si", 0.8333, 0.3333, 0.108], ["Si", 0.0, 0.6667, 0.108], ["Si", 0.0, 0.1667, 0.108], ["C", 0.1667, 0.6667, 0.1216], ["C", 0.3333, 0.0, 0.1216], ["C", 0.1667, 0.1667, 0.1216], ["C", 0.3333, 0.5, 0.1216], ["C", 0.5, 0.8333, 0.1216], ["C", 0.5, 0.3333, 0.1216], ["C", 0.6667, 0.6667, 0.1216], ["C", 0.8333, 0.0, 0.1216], ["C", 0.6667, 0.1667, 0.1216], ["C", 0.8333, 0.5, 0.1216], ["C", 0.0, 0.8333, 0.1216], ["C", 0.0, 0.3333, 0.1216], ["Si", 0.1667, 0.6667, 0.162], ["Si", 0.3333, 0.0, 0.162], ["Si", 0.1667, 0.1667, 0.162], ["Si", 0.3333, 0.5, 0.162], ["Si", 0.5, 0.8333, 0.162], ["Si", 0.5, 0.3333, 0.162], ["Si", 0.6667, 0.6667, 0.162], ["Si", 0.8333, 0.0, 0.162], ["Si", 0.6667, 0.1667, 0.162], ["Si", 0.8333, 0.5, 0.162], ["Si", 0.0, 0.8333, 0.162], ["Si", 0.0, 0.3333, 0.162], ["C", 1.0, 0.5, 0.1754], ["C", 0.1667, 0.8333, 0.1754], ["C", 0.0, 0.0, 0.1754], ["C", 0.1667, 0.3333, 0.1754], ["C", 0.3333, 0.6667, 0.1754], ["C", 0.3333, 0.1667, 0.1754], ["C", 0.5, 0.5, 0.1754], ["C", 0.6667, 0.8333, 0.1754], ["C", 0.5, 1.0, 0.1754], ["C", 0.6667, 0.3333, 0.1754], ["C", 0.8333, 0.6667, 0.1754], ["C", 0.8333, 0.1667, 0.1754], ["Si", 1.0, 0.5, 0.216], ["Si", 0.1667, 0.8333, 0.216], ["Si", 0.0, 0.0, 0.216], ["Si", 0.1667, 0.3333, 0.216], ["Si", 0.3333, 0.6667, 0.216], ["Si", 0.3333, 0.1667, 0.216], ["Si", 0.5, 0.5, 0.216], ["Si", 0.6667, 0.8333, 0.216], ["Si", 0.5, 1.0, 0.216], ["Si", 0.6667, 0.3333, 0.216], ["Si", 0.8333, 0.6667, 0.216], ["Si", 0.8333, 0.1667, 0.216], ["C", 0.1667, 0.6667, 0.2296], ["C", 0.3333, 0.0, 0.2296], ["C", 0.1667, 0.1667, 0.2296], ["C", 0.3333, 0.5, 0.2296], ["C", 0.5, 0.8333, 0.2296], ["C", 0.5, 0.3333, 0.2296], ["C", 0.6667, 0.6667, 0.2296], ["C", 0.8333, 0.0, 0.2296], ["C", 0.6667, 0.1667, 0.2296], ["C", 0.8333, 0.5, 0.2296], ["C", 0.0, 0.8333, 0.2296], ["C", 0.0, 0.3333, 0.2296], ["H", 0.1667, 0.6667, 0.2525], ["H", 0.3333, 0.0, 0.2525], ["H", 0.1667, 0.1667, 0.2525], ["H", 0.3333, 0.5, 0.2525], ["H", 0.5, 0.8333, 0.2525], ["H", 0.5, 0.3333, 0.2525], ["H", 0.6667, 0.6667, 0.2525], ["H", 0.8333, 0.0, 0.2525], ["H", 0.6667, 0.1667, 0.2525], ["H", 0.8333, 0.5, 0.2525], ["H", 0.0, 0.8333, 0.2525], ["H", 0.0, 0.3333, 0.2525], ["Sn", 0.3322, 0.01, 0.6467], ["O", 0.8618, 0.3614, 0.6763], ["O", 0.8145, 0.2529, 0.7728], ["O", 0.487, 0.6819, 0.672], ["Sn", 0.7666, 0.3512, 0.8089], ["O", 0.0309, 0.755, 0.8492], ["O", 0.6254, 0.8051, 0.7992], ["O", 0.868, 0.1783, 0.9656], ["O", 0.1935, 0.6346, 0.8628], ["O", 0.3076, 0.0015, 0.8488], ["O", 0.435, 0.4942, 0.8814], ["Al", 0.3289, 0.6963, 0.6581], ["O", 0.5487, 0.9898, 0.7742], ["O", 0.6333, 0.7282, 0.7273], ["Sn", 0.6873, 0.7005, 0.9366], ["O", 0.6533, 0.5213, 0.9161], ["Al", 0.4848, 0.3601, 0.7758], ["O", 0.3353, 0.1802, 0.6229], ["Sn", 0.6433, 0.6552, 0.6502], ["O", 0.5069, 0.9989, 0.9645], ["O", 0.6597, 0.0557, 0.7015], ["O", 0.0284, 0.1658, 0.8058], ["O", 0.4229, 0.819, 0.8224], ["Al", 0.4783, 0.6943, 0.7093], ["O", 0.9572, 0.8121, 0.7366], ["Al", 0.3425, 0.1001, 0.8861], ["O", 0.476, 0.5143, 0.785], ["O", 0.8689, 0.0054, 0.7585], ["O", 0.2053, 0.8345, 0.7903], ["O", 0.5373, 0.7177, 0.9163], ["Sn", 0.9936, 0.9545, 0.6603], ["O", 0.1785, 0.0013, 0.6746], ["Al", 0.4509, 0.6637, 0.8036], ["O", 0.4698, 0.1384, 0.6796], ["Sn", 0.504, 0.8637, 0.9353], ["Sn", 0.8296, 0.8798, 0.7201], ["O", 0.1929, 0.3313, 0.9634], ["O", 0.3658, 0.8686, 0.6701], ["O", 0.1655, 0.4832, 0.9142], ["Sn", 0.8046, 0.1584, 0.6703], ["O", 0.8123, 0.6485, 0.6251], ["O", 0.4914, 0.4922, 0.6233], ["O", 0.3638, 0.2371, 0.8043], ["Al", 0.3597, 0.4919, 0.7548], ["O", 0.3558, 0.6565, 0.7716], ["O", 0.1886, 0.3328, 0.6239], ["Sn", 0.6245, 0.1714, 0.7485], ["O", 0.1972, 0.3592, 0.7726], ["O", 0.7897, 0.6751, 0.8651], ["O", 0.3646, 0.3468, 0.6762], ["Sn", 0.8155, 0.4691, 0.6469], ["O", 0.9111, 0.5737, 0.7983], ["Al", 0.3593, 0.3286, 0.9463], ["O", 0.3306, 0.6833, 0.9639], ["O", 0.8917, 0.8044, 0.8015], ["Sn", 0.7983, 0.4639, 0.9292], ["O", 0.8155, 0.6553, 0.9629], ["Sn", 0.6042, 0.4692, 0.8717], ["Sn", 0.3474, 0.8326, 0.758], ["Al", 0.5938, 0.9713, 0.8108], ["O", 0.4903, 0.0821, 0.8978], ["O", 0.9884, 0.5146, 0.6238], ["O", 0.7818, 0.0384, 0.8184], ["O", 0.4401, 0.2587, 0.8616], ["Sn", 0.1636, 0.6714, 0.9356], ["O", 0.916, 0.0581, 0.6875], ["Sn", 0.232, 0.7953, 0.8371], ["O", 0.6914, 0.4727, 0.83], ["O", 0.1266, 0.6721, 0.743], ["O", 0.0186, 0.1409, 0.9176], ["O", 0.6601, 0.329, 0.6225], ["Al", 0.9646, 0.7706, 0.8862], ["O", 0.6643, 0.3274, 0.7214], ["Al", 0.811, 0.9151, 0.7955], ["O", 0.679, 0.3434, 0.9624], ["Sn", 0.6978, 0.1757, 0.8914], ["O", 0.1269, 0.2941, 0.8533], ["O", 0.1446, 0.9468, 0.8973], ["O", 0.1682, 0.5801, 0.6764], ["O", 0.3367, 0.5262, 0.8286], ["O", 0.3171, 0.167, 0.9659], ["O", 0.8203, 0.7875, 0.6783], ["Al", 0.435, 0.1611, 0.8309], ["O", 0.4923, 0.4883, 0.9636], ["Al", 0.8482, 0.0122, 0.9028], ["O", 0.1544, 0.8261, 0.9626], ["O", 0.6937, 0.013, 0.9164], ["Al", 0.3362, 0.3352, 0.6399], ["O", 0.8394, 0.1153, 0.8724], ["O", 0.662, 0.8302, 0.9655], ["O", 0.4299, 0.3661, 0.74], ["Sn", 0.2349, 0.3217, 0.815], ["O", 0.9956, 0.0149, 0.6222], ["Sn", 0.1287, 0.0356, 0.934], ["O", 0.6726, 0.8177, 0.6246], ["O", 0.9774, 0.6463, 0.9132], ["Al", 0.9292, 0.1899, 0.8382], ["Al", 0.463, 0.9828, 0.6994], ["O", 0.6133, 0.3089, 0.7784], ["O", 0.3209, 0.5334, 0.721], ["Sn", 0.5052, 0.3258, 0.6993], ["Sn", 0.9836, 0.2254, 0.765], ["O", 0.9106, 0.3409, 0.8319], ["O", 0.5894, 0.1419, 0.8242], ["O", 0.1679, 0.855, 0.6233], ["O", 0.4906, 0.0146, 0.6227], ["O", 0.8595, 0.3174, 0.9183], ["Sn", 0.1249, 0.5211, 0.7151], ["O", 0.7193, 0.3742, 0.8859], ["O", 0.8211, 0.1553, 0.6277], ["O", 0.865, 0.8537, 0.9096], ["O", 0.4232, 0.8161, 0.7193], ["O", 0.6671, 0.4959, 0.6721], ["Sn", 0.0054, 0.7375, 0.7707], ["Sn", 0.2586, 0.4987, 0.8727], ["O", 0.0029, 0.319, 0.7269], ["O", 0.3297, 0.6652, 0.6226], ["O", 0.3251, 0.8127, 0.9132], ["O", 0.0139, 0.4989, 0.9624], ["Sn", 0.0206, 0.3098, 0.9385], ["Al", 0.8579, 0.6609, 0.8292], ["O", 0.4128, 0.033, 0.7343], ["O", 0.9957, 0.989, 0.9658], ["O", 0.3087, 0.2133, 0.9151]]}, "definitions": "The barrier for holes is the channel's valence edge less the insulator's, and that for electrons is the insulator's conduction edge less the channel's. By our own rule, the glass's valence edge passes over one filled level for every 20 anions, which in oxides usually puts it 0.2 to 0.7 eV under the highest, and with nitrogen can put it further. Its conduction edge passes over up to as many empty levels that are spread over fewer than ten atoms.", "run_times": ["r²SCAN and HSE06 on the channel's crystal (8 atoms): 8 s on 16 vCPUs (Intel Xeon).", "melt, quench and vibrations of the glass with PET-MAD, 6 runs (112 atoms): 1,920 to 2,768 s each on 4 vCPUs (AMD EPYC).", "r²SCAN relaxation of the glass in the DFT code, 6 runs (112 atoms): 139 to 294 s each on 16 vCPUs (AMD EPYC, Intel Xeon).", "levels of the glass in the DFT code, once with HSE06 and twice with dielectric-dependent PBE0, 6 runs (112 atoms): 239 to 422 s each on 16 vCPUs (AMD EPYC, Intel Xeon).", "melt and quench of the insulator on the channel with PET-MAD, 10 runs (292 atoms): 765 to 1,965 s each on 16 vCPUs (AMD EPYC, Intel Xeon).", "r²SCAN relaxation of the stack in the DFT code, 10 runs (388 atoms): 215 to 1,196 s each on 16 vCPUs (AMD EPYC, Intel Xeon)."]}